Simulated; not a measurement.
{"formula": "Sr5In5Si", "space_group": "P-6m2", "property": "optical response and colour of a metal", "method": {"name": "r²SCAN", "program": "dft", "known_error": "In our tests on 21 metals, its reflectance near 633 nm missed the measured one by 4 percentage points in the median, but by 19 to 28 in copper, TiN and AuAl₂, and in an earlier test by 38 in VN."}, "notes": ["The spectrum is that of independent particles, without local fields or spin–orbit coupling. The free electrons' damping isn't calculated, but taken as 0.1 eV. The transitions between bands are smeared by 0.1 eV, and their lifetimes, which would smooth peaks and dips, are left out.", "A reflectance is a flat surface's at normal incidence, and the colour is that of its mirror reflection in daylight. They and ε are means over polarisations. The film is free-standing and has that mean ε, and the sunlight is AM1.5G. The sphere is far smaller than the wavelength, and a value for a range is a mean over photon energy.", "The lowest plasmon is taken as the first energy at which ε₁ rises through zero with an ε₂ under 2, or under 5 if that zero is sharp. The strongest peak of energy loss can lie far higher. Over 8 eV ε₁ often grazes zero, so the plasmon can be many eV wide, and another zero could have counted. Its energy hasn't been tested against measurement."], "structure": {"cell": {"a": 6.016, "c": 11.193}, "sites": [["Sr", "1a", 0, 0, 0], ["Sr", "2h", "1/3", "2/3", 0.312], ["Sr", "2i", "2/3", "1/3", 0.1853], ["In", "2g", 0, 0, 0.287], ["In", "3k", 0.8279, 0.1721, 0.5], ["Si", "1c", "1/3", "2/3", 0]], "relaxed_in": "r²SCAN", "starting_structure": "a guess, made by putting other elements into a known structure and scaling its cell"}, "values": {"unscreened_plasma_energy_of_free_electrons_eV": 2.18, "least_unscreened_plasma_energy_over_polarisations_eV": 1.73, "polarisation_of_plasmon_and_onset": "across c", "lowest_plasmon_eV": 10.75, "interband_onset_eV": null, "reflectance_percent": {"450 nm": 54, "550 nm": 58, "633 nm": 58, "650 nm": 57}, "permittivity_at_633_nm": {"ε1": -3.2, "ε2": 22}, "interband_ε2": {"0.5 eV": 21, "0.75 eV": 21, "1 eV": 33, "1.25 eV": 39, "1.5 eV": 32, "2 eV": 21, "3 eV": 10, "5 eV": 4.9}, "plasmonic_quality_−ε1/ε2_at_633_nm": 0.15, "colour_CIELAB": {"L*": 81, "a*": -1, "b*": 4, "C*": 4}, "sunlight_absorbed_by_an_opaque_piece_percent": 43, "daylight_through_a_10_nm_film_percent": 25, "width_of_hyperbolic_range_eV": 0.0, "absorption_of_a_small_sphere_in_water_um2_per_um3": {"400 to 700 nm": 19, "700 to 1350 nm": 4.2}, "mean_interband_ε2_from_800_to_2500_nm": 29}, "ground_state": {"method": "r²SCAN", "program": "dft", "energy_above_hull_meV_per_atom": 145, "magnetic_order": "none"}, "notes_on_the_results": {"notes": ["The free electrons' plasma energy is 2.18 eV (2.4 across c and 1.7 along c). The plasmon is given for light polarised across c, where the crystal conducts best. That polarisation's ε₁ first rises through zero at 0.55 eV, but with an ε₂ of 21 that is too damped to count as a plasmon. The lowest zero that is sharp, or has little loss, is the plasmon at 10.75 eV.", "Up to 8 eV, the mean ε₂ of the transitions between bands has a local peak of 39 at 1.2 eV. For light polarised across c, the ε₂ of the transitions between bands is already over 1 at 0.3 eV, the lowest energy that is looked at, so no onset is given. A clear window, in which it stays under 1 just above the plasmon, is looked for only where the plasmon lies under 5 eV.", "The absorption of a small sphere of it in water has no strong, clear peak between 0.5 and 5 eV, but rises to 112 μm² per μm³ by 5 eV. The sphere's plasmon needs ε₁ near −3.5 and a small ε₂.", "From 1.41 eV to 1.85 eV, ε₁ is negative for one polarisation and positive for another, and that is the widest of several such stretches. But to count as hyperbolic it has to be larger in size than ε₂ in both, and no such range is 0.05 eV wide. Within that stretch it comes nearest at 1.55 eV, where ε is −7.0 + 31i across c and 6.1 + 27i along c."]}, "run_times": {"this_property": ["r²SCAN single point with independent-particle optics (11 atoms, 196 k-points, 179 bands, k·p interpolation between the k-points): 2.2 min on 4 vCPUs (AMD EPYC)."]}}